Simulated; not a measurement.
{"formula": "SrCeO2Br", "space_group": "Cmc2_1", "property": "relaxed structure and formation energy", "method": {"name": "r²SCAN+U (U = 1 eV on Ce)", "program": "dft", "known_error": "On oxides and halides of Ce and uranium in our tests, it missed measured formation enthalpies by 0.04 eV per atom on average."}, "notes": ["A learned potential took the relaxation's first steps, and DFT finished it. No distortion of lower symmetry was looked for, except any that an order of spins or orbitals brings, so the crystal may be unstable against one.", "The hull is built from a list of measured and predicted phases of these elements, in the same method. Most of those were relaxed by a learned potential and then loosely by DFT, which in a few left the potential's cell as it was.", "The energies of the metals with a U, and of O₂, F₂ and Cl₂, each have a shift that is fitted to measured formation enthalpies.", "Our list of phases has no other structure of this formula, so none was compared.", "In our tests on UO₂, CeO₂ and CeF₃, the gap in r²SCAN+U was about 1 to 3 eV too narrow (against the measured gaps in Chen and Kaltsoyannis, J. Phys. Chem. C 126, 11426, 2022; Lukens et al., Chemical Science, 2023; and Itoh et al., Journal of Luminescence, 2009).", "r²SCAN+U can choose the wrong magnetic order, or give one to a crystal that really has none."], "caution": "Some of these results are doubtful; see the notes after them.", "structure": {"cell": {"a": 5.875, "b": 13.129, "c": 5.84}, "sites": [["Sr", "4a", 0, 0.089, 0], ["Ce", "4a", 0, 0.42, 0.0052], ["O", "8b", 0.2369, 0.4999, 0.2491], ["Br", "4a", 0, 0.2489, 0.477]], "relaxed_in": "r²SCAN+U (U = 1 eV on Ce)", "before_relaxation": {"source": "a calculated one, made by putting other elements into a structure from the Materials Project or the Crystallography Open Database and relaxing it with the learned potential PET-OMat", "space_group": "Cmcm", "cell": {"a": 5.911, "b": 13.164, "c": 5.873}, "sites": [["Sr", "4c", 0, 0.0918, 0.25], ["Ce", "4c", 0, 0.4227, 0.25], ["O", "8e", 0.2655, 0, 0], ["Br", "4c", 0, 0.7537, 0.25]]}}, "values": {"formation_energy_eV_per_atom": -3.219, "energy_above_hull_meV_per_atom": 36, "band_gap_eV": 0.79, "gap_is_direct": false, "least_direct_gap_eV": 0.82, "density_g_per_cm3": 5.01, "volume_Å3_per_atom": 22.52, "magnetic_order": "ferromagnetic", "kind_of_order_is_decided_in_this_method": false, "net_moment_μB_per_formula_unit": 1.0, "dimensions_of_bonding": 3, "is_polar": true, "nearest_neighbours_Å": {"Ce–O": 2.25, "Sr–O": 2.42, "Sr–Br": 3.49}, "neighbours": {"Sr": "4 O (2 at 2.42 and 2 at 2.43 Å), 4 Br (1 at 3.49, 2 at 3.63 and 1 at 3.71 Å) and 2 Ce at 3.68 Å [SrO₄Br₄ square antiprism; 1 more Br at 4.44 Å]", "Ce": "4 O (2 at 2.25 and 2 at 2.30 Å), 4 Br (1 at 3.55, 2 at 3.68 and 1 at 3.82 Å), 2 Ce at 3.60 Å and 2 Sr at 3.68 Å [CeO₄Br₄ square antiprism; 1 more Br at 4.35 Å]", "O": "2 Ce at 2.25 and 2.30 Å and 2 Sr at 2.42 and 2.43 Å", "Br": "4 Sr (1 at 3.49, 2 at 3.63 and 1 at 3.71 Å) and 4 Ce (1 at 3.55, 2 at 3.68 and 1 at 3.82 Å)"}, "shortest_distances_of_other_pairs_Å": {"Sr–Sr": 3.74}, "lowest_mixture_of_other_formulas": [{"formula": "Ce2O3", "space_group": "Ia-3", "share_of_atoms": 0.5, "formation_energy_eV_per_atom": -3.795, "structure_is_from": "the Materials Project"}, {"formula": "Sr4OBr6", "space_group": "P6_3mc", "share_of_atoms": 0.367, "formation_energy_eV_per_atom": -2.594, "structure_is_from": "the Materials Project"}, {"formula": "SrO", "space_group": "Fm-3m", "share_of_atoms": 0.133, "formation_energy_eV_per_atom": -3.05, "structure_is_from": "the Materials Project"}], "energy_above_that_mixture_meV_per_atom": 36}, "notes_on_the_results": {"notes": ["The lowest orders that were compared lie within 1 meV per magnetic atom of each other, so in this method the crystal would order only below about 10 K, if at all, unless other pairs of spins couple more strongly.", "The crystal's relaxation began in space group Cmcm with 10 atoms in the primitive cell, and didn't keep that symmetry.", "Through its 4 O and 4 Br, Sr shares faces with 5 Ce, edges with 6 Sr and 2 Ce, and corners with 4 Sr and 4 Ce. Through its 4 O and 4 Br, Ce shares faces with 5 Sr, edges with 2 Sr and 6 Ce, and corners with 4 Sr and 4 Ce.", "The formation energy is relative to fcc Sr (ferromagnetic in r²SCAN, unlike the real metal; the moments lower that metal by about 8 meV per Sr atom), Ce's fitted energy, O₂'s fitted energy and solid Br₂.", "The magnetic order is undecided, since the lowest states are too close to rank with confidence.", "The gap depends on the order: in r²SCAN+U and on the same k-points, another state, with opposed spins and no net moment, has a gap that is 0.06 eV wider.", "Occupations of the f shells' natural orbitals, out of 1 for each spin, with U = 1 eV on Ce: Ce, majority 0.98, 0.04, 0.03 × 2, 0.01 × 3 and minority 0.03 × 2, 0.02, 0.01 × 4.", "The electrons with a U may settle in several states, and this is the lowest that a search found in this cell. The orbitals with a U have less symmetry than the starting structure, and the atoms were free to follow. An order of f orbitals can distort a crystal far more here than it really does. The moment on Ce is the spin alone, without the orbital moment, which opposes the spin and is usually larger.", "The band gap is indirect, from the zone-boundary point k = (0, 1, 0) to Γ. Both edges of the gap belong to the majority spin. The least direct gap within one spin lies at Γ. Here k is in the reciprocal axes of the conventional cell."]}, "run_times": {"relaxation_and_ground_state": ["r²SCAN+U single point, 16 runs: from 24 s (10 atoms, 36 k-points, spin-polarised, light settings) to 3.2 min (20 atoms, 36 k-points, spin-polarised, light settings) on 4 vCPUs (Intel Xeon), summing to 24 min.", "r²SCAN+U single point, 7 runs (spin-polarised): from 50 s (20 atoms, 36 k-points, light settings) to 8.7 min (20 atoms, 135 k-points) on 16 vCPUs (Intel Xeon), summing to 17 min.", "r²SCAN+U search for the lowest filling of the orbitals, 3 runs (10 atoms, 3×3×3 k-mesh, spin-polarised, light settings): 65 to 92 s each on 4 vCPUs (Intel Xeon), summing to 4.2 min.", "r²SCAN+U relaxation, 5 runs (10 atoms, spin-polarised): from 66 s (96 k-points, 2 steps) to 4.3 min (96 k-points, 10 steps) on 16 vCPUs, summing to 13 min.", "r²SCAN+U single point with band energies, 2 runs (10 atoms, 270 k-points, spin-polarised): 37 s (bands at 8 k-points) and 2.4 min (bands at 116 k-points) on 16 vCPUs (Intel Xeon).", "Together these used 11 vCPU-hours."]}}